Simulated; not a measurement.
{"material": "monolayer MoSSe (Se side down) on VN(100)", "family": "contacts to monolayer semiconductors", "design": {"channel": "Se-down-MoSSe", "contact": "VN", "face": null}, "system": "monolayer MoSSe (Se side down) on VN(100)", "channel": "MoSSe (Se side down)", "contact": "VN", "contact_structure": "rock salt", "contact_face": "(100)", "method": "One unstrained sheet on a slab of the contact, relaxed in r²SCAN+rVV10 by our DFT code, with 0.1 eV of Gaussian smearing, from a structure that the learned potential PET-MAD had chosen and relaxed. The free sheet's HSE06 band edges, with spin–orbit shifts from r²SCAN in VASP, are placed by the electrostatic potential at the sheet's innermost atoms. The values are the cells' weighted mean.", "check_against_measurements": {"summary": "Against published spectra of 18 monolayers on clean conductors (such as those of Bruix et al.), hole barriers were 0.20 eV off (root mean square, and 0.64 at worst), and the change from one channel to another 0.13 eV off, while three monolayer transistors' electron barriers (Xing et al. and Liu et al.) were 0.16 to 0.63 eV under the calculated ones. The change from one contact to another is much less sure: in those spectra it was 0.23 eV off, no better than predicting no change (0.20), and in devices, mostly of thicker flakes that were calculated as one sheet, it was 0.34 eV off against 0.42, a gain that rests on one laboratory's series, with only 5 of 14 large calculated changes measured at half their size or more. One more measured contact gave no result, as its relaxation didn't settle. A later comparison, with one spectrum each of MoSSe, WSSe, PtTe₂, phosphorene, arsenene and PbI₂ (such as that of Sakano et al.), was worse: their hole barriers were 0.38 eV off (0.73 for phosphorene), and a change of channel 0.41 eV, against 0.73 for predicting none. Beyond those, only the dichalcogenides of Mo and W, PtSe₂, InSe and GaSe were compared. The other properties, the metallic compounds and most of the other contacts weren't.", "properties": {"electron barrier": {"bar": "missed, with an error of 0.23 eV in a change of contact in spectra, against 0.20 for predicting no change, though it met the bar in devices and, over all the spectra, for a change of channel", "least_change_taken_as_resolved": "0.45 eV"}, "hole barrier": {"bar": "missed, with an error of 0.23 eV in a change of contact in spectra, against 0.20 for predicting no change, though it met the bar in devices and, over all the spectra, for a change of channel", "least_change_taken_as_resolved": "0.45 eV"}}, "failed": {"a barrier's change between two contacts, against spectra": "an error in a change of 0.23 eV, against a bar of 0.40 and 0.20 for predicting no change, though it beat that against devices"}}, "limits": "This is an ideal, clean and static contact to an undoped sheet, unlike a metal that is evaporated straight onto one. The free sheet's edges are moved rigidly, which leaves out the contact's screening of the gap and the mixing of their states. Barriers read from transistors can be far lower. Only pure Fe, Co and Ni have spin, and no charge density wave is looked for, though a contact's free top layer can relax into one. The sheet can shift one thin slab's work function by up to about 0.3 eV.", "notes": ["its edges are moved with the potential at its middle, so once carriers enter a band that lies on one side, the barriers can be off by about 0.3 eV"], "definitions": "The electron barrier is the sheet's conduction edge less the Fermi level, and the hole barrier the Fermi level less its valence edge. The spacing is between the two facing planes of atoms. The work of separation parts the two without letting either relax.", "free_sheet": {"structure": "Janus 2H", "lattice_A": [3.237, 3.237], "ionisation_energy_eV": 5.588, "electron_affinity_eV": 3.641}, "values": {"electron_barrier_eV": 0.436, "hole_barrier_eV": 1.512, "work_function_of_slab_underside_eV": 3.775, "vacuum_level_change_on_adding_sheet_eV": 1.047, "rigid_work_of_separation_J_per_m2": 0.583, "spacing_between_outer_planes_A": 3.003}, "cells": [{"contact_thickness": "5 planes", "contact_strains": [-0.0213, -0.0313], "area_A2": 63.51, "weight": 0.5, "values": {"electron_barrier_eV": 0.458, "hole_barrier_eV": 1.489, "work_function_of_slab_underside_eV": 3.777, "vacuum_level_change_on_adding_sheet_eV": 1.067, "rigid_work_of_separation_J_per_m2": 0.569, "spacing_between_outer_planes_A": 3.017}, "largest_force_eV_per_A": 0.017, "structure_from_learned_potential": {"cell_A": [[0.0, 5.606, 0.0], [-11.328, -2.803, 0.0], [0.0, 0.0, 28.911]], "symbols": ["Mo", "S", "Se", "Mo", "S", "Se", "Mo", "S", "Se", "Mo", "S", "Se", "Mo", "S", "Se", "Mo", "S", "Se", "Mo", "S", "Se", "V", "V", "V", "V", "V", "V", "V", "V", "N", "N", "N", "N", "N", "N", "N", "N", "V", "V", "V", "V", "V", "V", "V", "V", "N", "N", "N", "N", "N", "N", "N", "N", "V", "V", "V", "V", "V", "V", "V", "V", "N", "N", "N", "N", "N", "N", "N", "N", "V", "V", "V", "V", "V", "V", "V", "V", "N", "N", "N", "N", "N", "N", "N", "N", "V", "V", "V", "V", "V", "V", "V", "V", "N", "N", "N", "N", "N", "N", "N", "N"], "positions_A": [[-11.117, 0.926, 20.367], [-11.121, 2.792, 21.906], [-11.12, 2.794, 18.677], [-7.877, 0.925, 20.373], [-7.884, 2.793, 21.91], [-7.888, 2.791, 18.692], [-9.502, 3.725, 20.37], [-9.501, 5.596, 21.908], [-9.487, 5.592, 18.699], [-4.64, 0.922, 20.371], [-4.643, 2.793, 21.908], [-4.651, 2.789, 18.7], [-6.265, 3.728, 20.373], [-6.26, 5.596, 21.911], [-6.251, 5.595, 18.691], [-1.407, 0.923, 20.365], [-1.408, 2.792, 21.904], [-1.405, 2.789, 18.697], [-3.025, 3.729, 20.367], [-3.023, 5.595, 21.907], [-3.021, 5.597, 18.677], [-0.002, -0.044, 15.34], [-2.837, -0.044, 15.341], [-5.684, -0.035, 15.332], [-8.507, 0.002, 15.319], [-0.016, 2.814, 15.309], [-2.83, 2.814, 15.308], [-5.666, 2.803, 15.317], [-8.485, 2.766, 15.331], [-9.92, -1.416, 15.539], [-1.421, 1.387, 15.544], [-4.249, 1.387, 15.54], [-7.073, 1.385, 15.572], [-9.912, 1.386, 15.586], [-1.422, 4.191, 15.599], [-4.259, 4.19, 15.584], [-7.098, -1.417, 15.57], [-9.912, 1.402, 13.532], [-1.416, 4.204, 13.532], [-4.248, 4.204, 13.532], [-7.08, -1.402, 13.532], [-9.912, -1.402, 13.532], [-1.416, 1.402, 13.532], [-4.248, 1.402, 13.532], [-7.08, 1.402, 13.532], [-8.496, 2.803, 13.308], [-11.328, 2.803, 13.308], [-2.832, 0.0, 13.308], [-5.664, 0.0, 13.308], [-8.496, 0.0, 13.308], [-11.328, 0.0, 13.308], [-2.832, 2.803, 13.308], [-5.664, 2.803, 13.308], [-8.496, 0.0, 11.144], [-11.328, 0.0, 11.144], [-2.832, 2.803, 11.144], [-5.664, 2.803, 11.144], [-8.496, 2.803, 11.144], [-11.328, 2.803, 11.144], [-2.832, 0.0, 11.144], [-5.664, 0.0, 11.144], [-7.08, 1.402, 11.308], [-9.912, 1.402, 11.308], [-1.416, 4.204, 11.308], [-4.248, 4.204, 11.308], [-7.08, -1.402, 11.308], [-9.912, -1.402, 11.308], [-1.416, 1.402, 11.308], [-4.248, 1.402, 11.308], [-7.08, -1.402, 9.205], [-9.912, -1.402, 9.205], [-1.416, 1.402, 9.205], [-4.248, 1.402, 9.205], [-7.08, 1.402, 9.205], [-9.912, 1.402, 9.205], [-1.416, 4.204, 9.205], [-4.248, 4.204, 9.205], [-5.664, 0.0, 9.142], [-8.496, 0.0, 9.142], [0.0, 2.803, 9.142], [-2.832, 2.803, 9.142], [-5.664, 2.803, 9.142], [-8.496, 2.803, 9.142], [0.0, 5.606, 9.142], [-2.832, 0.0, 9.142], [-5.664, 2.803, 7.258], [-8.496, 2.803, 7.258], [0.0, 0.0, 7.258], [-2.832, 0.0, 7.258], [-5.664, 0.0, 7.258], [-8.496, 0.0, 7.258], [0.0, 2.803, 7.258], [-2.832, 2.803, 7.258], [-4.248, 4.204, 7.0], [-7.08, -1.402, 7.0], [-9.912, -1.402, 7.0], [-1.416, 1.402, 7.0], [-4.248, 1.402, 7.0], [-7.08, 1.402, 7.0], [-9.912, 1.402, 7.0], [-1.416, 4.204, 7.0]]}, "structure_after_dft": {"cell_A": [[0.0, 5.606, 0.0], [-11.328, -2.803, 0.0], [0.0, 0.0, 28.911]], "symbols": ["Mo", "S", "Se", "Mo", "S", "Se", "Mo", "S", "Se", "Mo", "S", "Se", "Mo", "S", "Se", "Mo", "S", "Se", "Mo", "S", "Se", "V", "V", "V", "V", "V", "V", "V", "V", "N", "N", "N", "N", "N", "N", "N", "N", "V", "V", "V", "V", "V", "V", "V", "V", "N", "N", "N", "N", "N", "N", "N", "N", "V", "V", "V", "V", "V", "V", "V", "V", "N", "N", "N", "N", "N", "N", "N", "N", "V", "V", "V", "V", "V", "V", "V", "V", "N", "N", "N", "N", "N", "N", "N", "N", "V", "V", "V", "V", "V", "V", "V", "V", "N", "N", "N", "N", "N", "N", "N", "N"], "positions_A": [[-11.11, 0.95, 20.22], [-11.116, 2.816, 21.741], [-11.123, 2.815, 18.514], [-7.87, 0.949, 20.218], [-7.882, 2.816, 21.74], [-7.897, 2.814, 18.52], [-9.5, 3.75, 20.217], [-9.491, 5.62, 21.74], [-9.479, 5.616, 18.528], [-4.635, 0.947, 20.217], [-4.645, 2.817, 21.74], [-4.656, 2.813, 18.528], [-6.266, 3.752, 20.218], [-6.254, 5.619, 21.74], [-6.239, 5.617, 18.52], [-1.404, 0.946, 20.217], [-1.404, 2.817, 21.741], [-1.403, 2.813, 18.531], [-3.025, 3.753, 20.219], [-3.02, 5.618, 21.741], [-3.014, 5.618, 18.514], [0.007, 0.021, 15.394], [-2.838, 0.016, 15.394], [-5.67, 0.003, 15.386], [-8.504, -0.013, 15.374], [-0.004, 2.783, 15.364], [-2.829, 2.786, 15.364], [-5.656, 2.796, 15.372], [-8.488, 2.812, 15.385], [-9.908, -1.402, 15.646], [-1.418, 1.4, 15.647], [-4.254, 1.4, 15.642], [-7.088, 1.399, 15.627], [-9.917, 1.4, 15.616], [-1.414, 4.205, 15.613], [-4.241, 4.203, 15.622], [-7.071, -1.403, 15.633], [-9.912, 1.402, 13.559], [-1.416, 4.204, 13.559], [-4.248, 4.204, 13.559], [-7.08, -1.402, 13.559], [-9.912, -1.402, 13.559], [-1.416, 1.402, 13.559], [-4.248, 1.402, 13.559], [-7.08, 1.402, 13.559], [-8.496, 2.803, 13.394], [-11.328, 2.803, 13.394], [-2.832, 0.0, 13.394], [-5.664, 0.0, 13.394], [-8.496, 0.0, 13.394], [-11.328, 0.0, 13.394], [-2.832, 2.803, 13.394], [-5.664, 2.803, 13.394], [-8.496, 0.0, 11.245], [-11.328, 0.0, 11.245], [-2.832, 2.803, 11.245], [-5.664, 2.803, 11.245], [-8.496, 2.803, 11.245], [-11.328, 2.803, 11.245], [-2.832, 0.0, 11.245], [-5.664, 0.0, 11.245], [-7.08, 1.402, 11.384], [-9.912, 1.402, 11.384], [-1.416, 4.204, 11.384], [-4.248, 4.204, 11.384], [-7.08, -1.402, 11.384], [-9.912, -1.402, 11.384], [-1.416, 1.402, 11.384], [-4.248, 1.402, 11.384], [-7.08, -1.402, 9.31], [-9.912, -1.402, 9.31], [-1.416, 1.402, 9.31], [-4.248, 1.402, 9.31], [-7.08, 1.402, 9.31], [-9.912, 1.402, 9.31], [-1.416, 4.204, 9.31], [-4.248, 4.204, 9.31], [-5.664, 0.0, 9.215], [-8.496, 0.0, 9.215], [0.0, 2.803, 9.215], [-2.832, 2.803, 9.215], [-5.664, 2.803, 9.215], [-8.496, 2.803, 9.215], [0.0, 5.606, 9.215], [-2.832, 0.0, 9.215], [-5.664, 2.803, 7.32], [-8.496, 2.803, 7.32], [0.0, 0.0, 7.32], [-2.832, 0.0, 7.32], [-5.664, 0.0, 7.32], [-8.496, 0.0, 7.32], [0.0, 2.803, 7.32], [-2.832, 2.803, 7.32], [-4.248, 4.204, 7.06], [-7.08, -1.402, 7.06], [-9.912, -1.402, 7.06], [-1.416, 1.402, 7.06], [-4.248, 1.402, 7.06], [-7.08, 1.402, 7.06], [-9.912, 1.402, 7.06], [-1.416, 4.204, 7.06]]}}, {"contact_thickness": "6 planes", "contact_strains": [-0.0213, -0.0313], "area_A2": 63.51, "weight": 0.5, "values": {"electron_barrier_eV": 0.413, "hole_barrier_eV": 1.534, "work_function_of_slab_underside_eV": 3.773, "vacuum_level_change_on_adding_sheet_eV": 1.026, "rigid_work_of_separation_J_per_m2": 0.598, "spacing_between_outer_planes_A": 2.988}, "largest_force_eV_per_A": 0.037, "structure_from_learned_potential": {"cell_A": [[0.0, 5.606, 0.0], [-11.328, -2.803, 0.0], [0.0, 0.0, 31.123]], "symbols": ["Mo", "S", "Se", "Mo", "S", "Se", "Mo", "S", "Se", "Mo", "S", "Se", "Mo", "S", "Se", "Mo", "S", "Se", "Mo", "S", "Se", "V", "V", "V", "V", "V", "V", "V", "V", "N", "N", "N", "N", "N", "N", "N", "N", "V", "V", "V", "V", "V", "V", "V", "V", "N", "N", "N", "N", "N", "N", "N", "N", "V", "V", "V", "V", "V", "V", "V", "V", "N", "N", "N", "N", "N", "N", "N", "N", "V", "V", "V", "V", "V", "V", "V", "V", "N", "N", "N", "N", "N", "N", "N", "N", "V", "V", "V", "V", "V", "V", "V", "V", "N", "N", "N", "N", "N", "N", "N", "N", "V", "V", "V", "V", "V", "V", "V", "V", "N", "N", "N", "N", "N", "N", "N", "N"], "positions_A": [[-20.828, 3.726, 22.582], [-20.828, 5.597, 24.12], [-20.814, 5.593, 20.911], [-17.591, 3.728, 22.586], [-17.586, 5.597, 24.123], [-17.578, 5.595, 20.903], [-19.204, 6.531, 22.586], [-19.21, 8.4, 24.123], [-19.214, 8.398, 20.904], [-14.351, 3.73, 22.579], [-14.35, 5.597, 24.118], [-14.348, 5.598, 20.889], [-15.967, 6.529, 22.583], [-15.969, 8.4, 24.12], [-15.977, 8.396, 20.911], [-11.115, 3.73, 22.579], [-11.119, 5.597, 24.118], [-11.118, 5.598, 20.89], [-12.734, 6.53, 22.578], [-12.734, 8.4, 24.116], [-12.731, 8.397, 20.909], [-0.015, 0.009, 17.511], [-2.836, 0.009, 17.511], [-5.666, 0.001, 17.52], [-8.492, -0.034, 17.533], [-0.001, 2.762, 17.543], [-2.844, 2.762, 17.543], [-5.683, 2.769, 17.534], [-8.512, 2.804, 17.522], [-9.915, -1.417, 17.787], [-1.424, 1.389, 17.792], [-4.261, 1.387, 17.787], [-7.1, 1.387, 17.769], [-9.922, 1.388, 17.746], [-1.423, 4.19, 17.744], [-4.253, 4.191, 17.746], [-7.076, -1.416, 17.769], [-9.912, 1.402, 15.731], [-1.416, 4.204, 15.731], [-4.248, 4.204, 15.731], [-7.08, -1.402, 15.731], [-9.912, -1.402, 15.731], [-1.416, 1.402, 15.731], [-4.248, 1.402, 15.731], [-7.08, 1.402, 15.731], [-8.496, 2.803, 15.52], [-11.328, 2.803, 15.52], [-2.832, 0.0, 15.52], [-5.664, 0.0, 15.52], [-8.496, 0.0, 15.52], [-11.328, 0.0, 15.52], [-2.832, 2.803, 15.52], [-5.664, 2.803, 15.52], [-8.496, 0.0, 13.305], [-11.328, 0.0, 13.305], [-2.832, 2.803, 13.305], [-5.664, 2.803, 13.305], [-8.496, 2.803, 13.305], [-11.328, 2.803, 13.305], [-2.832, 0.0, 13.305], [-5.664, 0.0, 13.305], [-7.08, 1.402, 13.523], [-9.912, 1.402, 13.523], [-1.416, 4.204, 13.523], [-4.248, 4.204, 13.523], [-7.08, -1.402, 13.523], [-9.912, -1.402, 13.523], [-1.416, 1.402, 13.523], [-4.248, 1.402, 13.523], [-7.08, -1.402, 11.493], [-9.912, -1.402, 11.493], [-1.416, 1.402, 11.493], [-4.248, 1.402, 11.493], [-7.08, 1.402, 11.493], [-9.912, 1.402, 11.493], [-1.416, 4.204, 11.493], [-4.248, 4.204, 11.493], [-5.664, 0.0, 11.256], [-8.496, 0.0, 11.256], [0.0, 2.803, 11.256], [-2.832, 2.803, 11.256], [-5.664, 2.803, 11.256], [-8.496, 2.803, 11.256], [0.0, 5.606, 11.256], [-2.832, 0.0, 11.256], [-5.664, 2.803, 9.08], [-8.496, 2.803, 9.08], [0.0, 0.0, 9.08], [-2.832, 0.0, 9.08], [-5.664, 0.0, 9.08], [-8.496, 0.0, 9.08], [0.0, 2.803, 9.08], [-2.832, 2.803, 9.08], [-4.248, 4.204, 9.253], [-7.08, -1.402, 9.253], [-9.912, -1.402, 9.253], [-1.416, 1.402, 9.253], [-4.248, 1.402, 9.253], [-7.08, 1.402, 9.253], [-9.912, 1.402, 9.253], [-1.416, 4.204, 9.253], [-4.248, 1.402, 7.28], [-7.08, 1.402, 7.28], [-9.912, 1.402, 7.28], [-1.416, 4.204, 7.28], [-4.248, 4.204, 7.28], [-7.08, -1.402, 7.28], [-9.912, -1.402, 7.28], [-1.416, 1.402, 7.28], [-2.832, 2.803, 7.0], [-5.664, 2.803, 7.0], [-8.496, 2.803, 7.0], [-11.328, 2.803, 7.0], [-2.832, 0.0, 7.0], [-5.664, 0.0, 7.0], [-8.496, 0.0, 7.0], [-11.328, 0.0, 7.0]]}, "structure_after_dft": {"cell_A": [[0.0, 5.606, 0.0], [-11.328, -2.803, 0.0], [0.0, 0.0, 31.123]], "symbols": ["Mo", "S", "Se", "Mo", "S", "Se", "Mo", "S", "Se", "Mo", "S", "Se", "Mo", "S", "Se", "Mo", "S", "Se", "Mo", "S", "Se", "V", "V", "V", "V", "V", "V", "V", "V", "N", "N", "N", "N", "N", "N", "N", "N", "V", "V", "V", "V", "V", "V", "V", "V", "N", "N", "N", "N", "N", "N", "N", "N", "V", "V", "V", "V", "V", "V", "V", "V", "N", "N", "N", "N", "N", "N", "N", "N", "V", "V", "V", "V", "V", "V", "V", "V", "N", "N", "N", "N", "N", "N", "N", "N", "V", "V", "V", "V", "V", "V", "V", "V", "N", "N", "N", "N", "N", "N", "N", "N", "V", "V", "V", "V", "V", "V", "V", "V", "N", "N", "N", "N", "N", "N", "N", "N"], "positions_A": [[-20.828, 3.75, 22.387], [-20.818, 5.62, 23.911], [-20.804, 5.616, 20.7], [-17.593, 3.752, 22.389], [-17.58, 5.619, 23.911], [-17.565, 5.617, 20.691], [-19.197, 6.554, 22.389], [-19.21, 8.422, 23.911], [-19.226, 8.419, 20.691], [-14.352, 3.753, 22.39], [-14.347, 5.618, 23.911], [-14.34, 5.618, 20.684], [-15.962, 6.553, 22.387], [-15.972, 8.423, 23.911], [-15.984, 8.419, 20.7], [-11.109, 3.753, 22.39], [-11.115, 5.619, 23.911], [-11.122, 5.618, 20.684], [-12.731, 6.552, 22.386], [-12.731, 8.423, 23.911], [-12.73, 8.419, 20.702], [0.006, -0.017, 17.563], [-2.834, -0.015, 17.562], [-5.651, -0.001, 17.572], [-8.483, 0.01, 17.586], [0.016, 2.823, 17.595], [-2.84, 2.822, 17.595], [-5.668, 2.803, 17.587], [-8.506, 2.793, 17.573], [-9.914, -1.401, 17.823], [-1.412, 1.403, 17.808], [-4.238, 1.402, 17.828], [-7.069, 1.402, 17.835], [-9.903, 1.402, 17.848], [-1.414, 4.206, 17.839], [-4.254, 4.204, 17.842], [-7.085, -1.403, 17.826], [-9.912, 1.402, 15.767], [-1.416, 4.204, 15.767], [-4.248, 4.204, 15.767], [-7.08, -1.402, 15.767], [-9.912, -1.402, 15.767], [-1.416, 1.402, 15.767], [-4.248, 1.402, 15.767], [-7.08, 1.402, 15.767], [-8.496, 2.803, 15.587], [-11.328, 2.803, 15.587], [-2.832, 0.0, 15.587], [-5.664, 0.0, 15.587], [-8.496, 0.0, 15.587], [-11.328, 0.0, 15.587], [-2.832, 2.803, 15.587], [-5.664, 2.803, 15.587], [-8.496, 0.0, 13.344], [-11.328, 0.0, 13.344], [-2.832, 2.803, 13.344], [-5.664, 2.803, 13.344], [-8.496, 2.803, 13.344], [-11.328, 2.803, 13.344], [-2.832, 0.0, 13.344], [-5.664, 0.0, 13.344], [-7.08, 1.402, 13.59], [-9.912, 1.402, 13.59], [-1.416, 4.204, 13.59], [-4.248, 4.204, 13.59], [-7.08, -1.402, 13.59], [-9.912, -1.402, 13.59], [-1.416, 1.402, 13.59], [-4.248, 1.402, 13.59], [-7.08, -1.402, 11.554], [-9.912, -1.402, 11.554], [-1.416, 1.402, 11.554], [-4.248, 1.402, 11.554], [-7.08, 1.402, 11.554], [-9.912, 1.402, 11.554], [-1.416, 4.204, 11.554], [-4.248, 4.204, 11.554], [-5.664, 0.0, 11.3], [-8.496, 0.0, 11.3], [0.0, 2.803, 11.3], [-2.832, 2.803, 11.3], [-5.664, 2.803, 11.3], [-8.496, 2.803, 11.3], [0.0, 5.606, 11.3], [-2.832, 0.0, 11.3], [-5.664, 2.803, 9.135], [-8.496, 2.803, 9.135], [0.0, 0.0, 9.135], [-2.832, 0.0, 9.135], [-5.664, 0.0, 9.135], [-8.496, 0.0, 9.135], [0.0, 2.803, 9.135], [-2.832, 2.803, 9.135], [-4.248, 4.204, 9.306], [-7.08, -1.402, 9.306], [-9.912, -1.402, 9.306], [-1.416, 1.402, 9.306], [-4.248, 1.402, 9.306], [-7.08, 1.402, 9.306], [-9.912, 1.402, 9.306], [-1.416, 4.204, 9.306], [-4.248, 1.402, 7.335], [-7.08, 1.402, 7.335], [-9.912, 1.402, 7.335], [-1.416, 4.204, 7.335], [-4.248, 4.204, 7.335], [-7.08, -1.402, 7.335], [-9.912, -1.402, 7.335], [-1.416, 1.402, 7.335], [-2.832, 2.803, 7.03], [-5.664, 2.803, 7.03], [-8.496, 2.803, 7.03], [-11.328, 2.803, 7.03], [-2.832, 0.0, 7.03], [-5.664, 0.0, 7.03], [-8.496, 0.0, 7.03], [-11.328, 0.0, 7.03]]}}], "notes_on_the_results": {"notes": ["the sheet is polar, so its ionisation energy and affinity are those of the side that faces the contact; on the free sheet's far side the vacuum level differs from that side's by +0.74 eV, in r²SCAN"]}, "run_times": ["starting structure from the learned potential PET-MAD, 2 runs (101 to 117 atoms): 69 to 79 s each on 16 vCPUs (AMD EPYC).", "r²SCAN+rVV10 relaxation in our DFT code, 2 runs (101 to 117 atoms): 377 to 430 s each on 60 vCPUs (AMD EPYC).", "r²SCAN+rVV10 single point in our DFT code, 2 runs (101 to 117 atoms): 163 to 233 s each on 60 vCPUs (Intel Xeon).", "r²SCAN+rVV10 single points on the whole and its two parts in our DFT code, 2 runs (101 to 117 atoms): 133 to 178 s each on 60 vCPUs (AMD EPYC)."]}